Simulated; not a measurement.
{"material": "amorphous Hf₅₆Sc₄₄ oxynitride with 6% N", "family": "amorphous high-κ oxides", "design": {"base": "Hf", "second": "Sc", "second_percent": 44, "third": null, "third_percent": 0, "fourth": null, "fourth_percent": 0, "nitrogen": 6}, "nominal_atomic_percent": {"Hf": 20.53, "N": 3.8, "O": 59.54, "Sc": 16.13}, "method": "One cell of this glass, which learned potentials quenched from the melt and DFT then relaxed. One cell's values scatter about the glass's. Springs kept the hot anions from pairing. So fast a quench leaves more disorder than a real glass has, and the composition may really crystallise or unmix. VASP then calculated the cells in r²SCAN+rVV10 at one k-point, without spin. A cell counts as relaxed if no force is over 0.15 eV/Å. A learned potential proposes how the ions follow a strain or a field, and directions in which it slides are pinned. That can leave one cell's modulus a fifth too high. The moduli are Voigt's averages, an upper bound. Neighbours are counted within 1.32 times the cation's usual distance to its three nearest anions, and their means are over the cations. The mean bond length averages each kind of bond's median. The formation energy is from the elements' crystals and molecules, whose runs had their own cutoff and k-meshes, with no correction. The electrons' responses are plain r²SCAN's. The spectrum is of independent electrons on a finer mesh, with the empty bands raised by HSE06's shift. Tauc's line is fitted where α is 30,000 to 200,000 per cm, and no gap is given where it ends well below the cells' lowest transitions. The index is at 633 nm, from ε∞ in a finite field, with that spectrum's dispersion.", "check_against_measurements": {"summary": "Against measurements on dense films and bulk glasses of oxides and oxynitrides, this method's mean error, and its root-mean-square error in a change, were: density 1% low and 5% (45 cases); Young's modulus 18% low and 21% (29 cases); index 1% high and 3% (34 cases); dielectric constant κ 3% low and 37% (76 cases); Tauc gap 13% low and 23% (31 cases, and 1 with no value). Over amorphous materials of all sorts, they were 1% high and 2% for 50 bond lengths, and 1% high and 13% for 53 coordination numbers. No formation energy or thermal conductivity was compared.", "properties": {"density": {"bar": "met", "least_change_taken_as_resolved": "12%"}, "Young's modulus": {"bar": "missed, with an error in a change of 21% (23% among films), against a bar of 11% and 64% for predicting no change", "least_change_taken_as_resolved": "26%"}, "refractive index": {"bar": "missed, with an error in a change of 4.1% among films, against a bar of 3.5% and 19% for predicting no change", "least_change_taken_as_resolved": "7%"}, "dielectric constant κ": {"bar": "missed, with an error in a change of 37% (45% among films), against a bar of 15% and 90% for predicting no change", "least_change_taken_as_resolved": "57%"}, "Tauc gap": {"bar": "missed, with an error in a change of 23%, against a bar of 9% and 39% for predicting no change", "least_change_taken_as_resolved": "26%"}, "mean bond length": {"bar": "missed, with an error in a change of 2.7% among films, against a bar of 2% and 22% for predicting no change", "least_change_taken_as_resolved": "4%"}, "mean coordination number": {"bar": "missed, with an error in a change of 13% (15% among films), against a bar of 10% and 69% for predicting no change", "least_change_taken_as_resolved": "17%"}}}, "atoms_in_the_cell": {"Hf": 20, "N": 3, "O": 61, "Sc": 17}, "density_g_per_cm3": 6.965, "youngs_modulus_gpa": 116.634, "mean_coordination": 6.135, "mean_bond_length_angstrom": 2.116, "formation_energy_ev_per_atom": -3.605, "static_dielectric_constant": 20.531, "refractive_index": 2.109, "tauc_gap_ev": 4.565, "bulk_modulus_gpa": 113.483, "shear_modulus_gpa": 43.89, "electronic_dielectric_constant": 4.289, "hse06_gap_between_levels_at_gamma_ev": 4.566, "failures": [], "structure_from_the_learned_potential": {"cubic_cell_side_angstrom": 10.891, "positions_angstrom": {"Hf": [[4.645, 1.605, 1.875], [4.798, 10.717, 7.688], [8.39, 4.33, 8.904], [5.775, 5.386, 2.693], [4.965, 3.883, 10.683], [2.498, 4.751, 8.69], [5.292, 7.06, 9.788], [7.623, 1.205, 6.717], [0.511, 5.896, 5.79], [7.952, 6.79, 0.738], [8.64, 3.269, 1.218], [10.889, 2.45, 7.113], [4.531, 2.964, 6.863], [10.399, 10.376, 8.296], [6.847, 2.159, 3.923], [2.014, 10.658, 2.051], [7.796, 9.166, 9.612], [10.888, 5.397, 0.774], [7.102, 1.577, 9.864], [5.646, 8.895, 5.236]], "N": [[8.893, 5.052, 0.043], [4.041, 10.647, 1.458], [8.849, 2.402, 10.262]], "O": [[8.544, 9.009, 1.889], [8.929, 2.756, 7.536], [6.153, 2.337, 0.622], [6.548, 3.697, 9.434], [1.719, 3.061, 7.879], [1.276, 4.16, 10.25], [3.959, 3.14, 8.918], [6.071, 5.637, 0.497], [9.752, 5.772, 8.179], [0.89, 7.021, 10.704], [3.608, 0.102, 9.321], [3.763, 5.535, 10.189], [4.517, 7.072, 7.982], [4.528, 3.888, 2.02], [3.811, 8.133, 10.638], [9.194, 8.602, 7.998], [6.814, 10.7, 10.731], [3.593, 1.207, 6.721], [8.256, 0.12, 8.37], [0.323, 1.215, 8.951], [10.762, 0.506, 6.451], [6.371, 2.644, 5.877], [3.507, 2.47, 0.273], [5.992, 1.514, 8.079], [9.936, 9.358, 4.252], [6.658, 0.592, 2.622], [5.19, 4.913, 4.523], [3.905, 9.517, 6.422], [3.129, 3.2, 5.224], [4.175, 7.287, 5.429], [1.838, 5.097, 1.774], [2.559, 1.888, 2.729], [6.412, 8.308, 0.387], [1.529, 8.029, 5.48], [9.87, 10.117, 10.256], [8.342, 1.16, 4.811], [9.071, 1.434, 1.923], [1.925, 8.508, 2.05], [0.946, 9.009, 8.057], [3.915, 4.821, 7.098], [9.275, 7.826, 10.49], [3.992, 6.473, 2.575], [0.097, 3.975, 5.862], [9.628, 6.736, 5.412], [9.932, 6.773, 1.995], [6.865, 7.399, 5.795], [7.202, 5.2, 7.367], [4.706, 8.999, 3.504], [7.299, 6.69, 2.707], [1.942, 10.584, 4.101], [7.294, 3.762, 2.784], [7.267, 7.124, 9.223], [1.889, 5.826, 4.384], [6.33, 10.57, 6.243], [1.487, 6.263, 7.655], [10.859, 10.459, 1.856], [4.883, 1.678, 3.91], [10.621, 3.509, 1.563], [5.784, 9.292, 8.834], [7.264, 9.284, 3.99], [1.414, 1.14, 0.446]], "Sc": [[2.975, 7.754, 3.864], [1.782, 3.103, 1.219], [2.38, 1.702, 9.492], [0.581, 9.753, 5.297], [3.193, 4.526, 3.728], [8.306, 6.854, 7.124], [10.443, 8.628, 1.109], [10.301, 0.964, 0.255], [2.722, 6.91, 0.927], [10.786, 7.367, 8.908], [8.883, 10.691, 3.079], [6.256, 9.532, 2.233], [2.9, 7.881, 7.025], [8.682, 7.765, 3.833], [5.447, 5.945, 6.364], [3.106, 1.324, 4.694], [4.724, 9.901, 10.607]]}}, "structure_relaxed_by_dft": {"cubic_cell_side_angstrom": 10.846, "positions_angstrom": {"Hf": [[4.667, 1.592, 1.892], [4.786, 10.666, 7.641], [8.357, 4.314, 8.872], [5.741, 5.366, 2.674], [4.943, 3.86, 10.636], [2.5, 4.742, 8.638], [5.293, 7.026, 9.744], [7.616, 1.201, 6.685], [0.514, 5.88, 5.762], [7.947, 6.782, 0.779], [8.542, 3.253, 1.202], [10.844, 2.45, 7.066], [4.519, 2.956, 6.827], [10.344, 10.364, 8.277], [6.825, 2.169, 3.923], [2.0, 10.63, 2.06], [7.773, 9.13, 9.591], [0.0, 5.33, 0.772], [7.067, 1.558, 9.811], [5.623, 8.869, 5.189]], "N": [[8.85, 5.031, 0.054], [4.028, 10.598, 1.462], [8.814, 2.402, 10.191]], "O": [[8.51, 8.951, 1.871], [8.885, 2.752, 7.497], [6.189, 2.371, 0.64], [6.509, 3.673, 9.367], [1.716, 3.072, 7.821], [1.299, 4.11, 10.211], [3.94, 3.134, 8.877], [6.054, 5.605, 0.506], [9.727, 5.748, 8.149], [0.892, 6.963, 10.651], [3.575, 0.088, 9.258], [3.752, 5.516, 10.15], [4.499, 7.052, 7.942], [4.481, 3.852, 2.011], [3.807, 8.094, 10.603], [9.161, 8.585, 7.974], [6.765, 10.655, 10.731], [3.573, 1.204, 6.707], [8.211, 0.122, 8.366], [0.329, 1.24, 8.911], [10.655, 0.513, 6.422], [6.371, 2.642, 5.864], [3.527, 2.419, 0.267], [5.965, 1.5, 8.036], [9.909, 9.302, 4.245], [6.575, 0.617, 2.605], [5.165, 4.874, 4.511], [3.882, 9.487, 6.36], [3.086, 3.187, 5.215], [4.164, 7.257, 5.391], [1.825, 5.051, 1.785], [2.556, 1.844, 2.726], [6.413, 8.255, 0.367], [1.521, 7.965, 5.449], [9.847, 10.089, 10.235], [8.317, 1.147, 4.778], [8.977, 1.432, 1.925], [1.885, 8.473, 2.022], [0.933, 8.994, 7.956], [3.905, 4.817, 7.06], [9.26, 7.793, 10.446], [3.956, 6.435, 2.562], [0.079, 3.96, 5.8], [9.591, 6.726, 5.417], [9.89, 6.725, 1.986], [6.865, 7.384, 5.738], [7.166, 5.18, 7.316], [4.685, 8.95, 3.462], [7.246, 6.686, 2.728], [1.927, 10.507, 4.115], [7.251, 3.78, 2.793], [7.255, 7.091, 9.146], [1.874, 5.807, 4.347], [6.323, 10.521, 6.213], [1.482, 6.245, 7.619], [10.792, 10.442, 1.883], [4.859, 1.681, 3.945], [10.572, 3.426, 1.509], [5.765, 9.248, 8.804], [7.242, 9.288, 3.957], [1.424, 1.111, 0.443]], "Sc": [[2.94, 7.736, 3.839], [1.807, 3.074, 1.217], [2.374, 1.702, 9.444], [0.575, 9.69, 5.334], [3.168, 4.502, 3.712], [8.263, 6.839, 7.107], [10.429, 8.593, 1.126], [10.262, 1.002, 0.283], [2.715, 6.865, 0.913], [10.739, 7.349, 8.874], [8.864, 10.642, 3.085], [6.236, 9.5, 2.192], [2.896, 7.845, 6.99], [8.621, 7.734, 3.874], [5.437, 5.922, 6.309], [3.079, 1.306, 4.692], [4.681, 9.871, 10.553]]}}, "run_times": ["melt and quench on the learned potential PET-MAD-S 1.6 (with VASP's single points, to correct its pressure), 6 runs (98 to 101 atoms): 7,917 to 12,209 s each on 4 vCPUs (AMD EPYC).", "r²SCAN+rVV10 relaxation in VASP, 6 runs (98 to 101 atoms): 301 to 2,395 s each on 16 vCPUs (AMD EPYC, Intel Xeon).", "r²SCAN response to a field in VASP, 4 runs (98 to 101 atoms): 1,084 to 4,711 s each on 16 vCPUs (AMD EPYC, Intel Xeon).", "r²SCAN+rVV10 force constants in VASP, 4 runs (98 to 101 atoms): 775 to 926 s each on 16 vCPUs (AMD EPYC, Intel Xeon).", "r²SCAN+rVV10 elastic constants in VASP, 6 runs (98 to 101 atoms): 1,376 to 3,049 s each on 16 vCPUs (AMD EPYC, Intel Xeon).", "HSE06 levels in VASP, 4 runs (98 to 101 atoms): 189 to 453 s each on 16 vCPUs (AMD EPYC, Intel Xeon).", "r²SCAN optical spectrum in VASP, 4 runs (98 to 101 atoms): 625 to 1,850 s each on 16 vCPUs (AMD EPYC, Intel Xeon)."]}